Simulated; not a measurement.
{"formula": "TbFeO3", "space_group": "Pnma", "property": "the electronic and static permittivities, Born charges and optical vibrations at Γ", "method": {"name": "the dielectric response, starting from the crystal as relaxed in r²SCAN0", "program": "our DFT code", "run_in": "r²SCAN, with HSE06's ε∞", "as_run": ["A magnet's response isn't set up here in r²SCAN0, so the crystal was relaxed again in r²SCAN. Its cell is then 1.1% larger, and its gap on the k-mesh is 1.71 eV."], "in_general": "Perturbation theory gives the electronic permittivity and, except in most magnets, the Born charges. Where it can't take the ground state's functional, another stands in. Harmonic vibrations give the ions' part. Against measurements, r²SCAN's electronic permittivity was typically 5% off (HSE06's 2%), at worst 31% high or 66% low, and the top frequency 3%. Across 120 crystals, r²SCAN's static permittivity was typically 4% off below 20, and 21% above. Our DFT code gives the electrons' response and force constants. A repeat uses VASP. Our own scripts take slopes where runs give only forces or Berry phases, impose symmetry and sum rules, find the modes, and apply Gonze and Lee's formulas.", "caveats": ["Our DFT code calculated the vibrations at Γ and the Born charges in r²SCAN, from the forces and the Berry phases with atoms moved, for the relaxed crystal, in its magnetic order. Perturbation theory here doesn't take that functional with spin, so the electronic permittivity is HSE06's, on the same structure. In our tests HSE06's electronic permittivity was 5% below the measured one in MnO, and 7 to 25% below PBEsol+U's in four oxides.", "Our PAW files hold the 4f electrons of Tb in the core, as those of a trivalent ion, so its 4f moments and levels are left out unless a method treats that shell by name."]}, "notes": ["A magnet's response isn't set up here in r²SCAN0, so the crystal was relaxed again in r²SCAN. Its cell is then 1.1% larger, and its gap on the k-mesh is 1.71 eV.", "Our DFT code calculated the vibrations at Γ and the Born charges in r²SCAN, from the forces and the Berry phases with atoms moved, for the relaxed crystal, in its magnetic order. Perturbation theory here doesn't take that functional with spin, so the electronic permittivity is HSE06's, on the same structure. In our tests HSE06's electronic permittivity was 5% below the measured one in MnO, and 7 to 25% below PBEsol+U's in four oxides."], "values": {"electronic_permittivity": "5.01 (in HSE06, on the structure from r²SCAN)", "static_permittivity": 28.2, "refractive_index": "2.238 (in HSE06, on the structure from r²SCAN)", "birefringence": "0.048 (in HSE06, on the structure from r²SCAN)", "lowest_optical_vibration_at_Γ_in_cm⁻¹": "81 (in r²SCAN)", "highest_vibration_at_Γ_without_the_longitudinal_shift_in_cm⁻¹": "629 (in r²SCAN)", "highest_vibration_at_Γ_with_the_longitudinal_shift_in_cm⁻¹": 677}, "structure": {"cell": {"a": 5.568, "b": 7.592, "c": 5.275}, "sites": [["Tb", "4c", 0.0667, 0.25, 0.4822], ["Fe", "4a", 0, 0, 0], ["O", "4c", 0.4633, 0.25, 0.6069], ["O", "8d", 0.1972, 0.5555, 0.6951]], "relaxed_in": "r²SCAN0", "starting_structure": "a measured one from the Crystallography Open Database"}, "notes_on_the_results": {"notes": ["Electronic permittivity ε∞, with the ions held: 5.11 along a, 4.90 along b and 5.00 along c, with a mean of 5.01. Well below the gap and above the vibrations, the mean gives a refractive index of 2.238, and the birefringence is 0.048.", "Born charges in e, as means over directions: Tb +3.89, Fe +4.32, O1 −2.75 (principal values −3.44, −2.81 and −2.00), O2 −2.73 (principal values −3.57, −2.41 and −2.21).", "Static permittivity, with the ions free and the cell held: 27.6 along a, 27.9 along b and 29.1 along c, with a mean of 28.2. Of the 23.2 that the ions add to the mean, 4.21 comes from the vibration at 235 cm⁻¹ (kinetic energy 62% Fe and 35% O), 3.67 from that at 233 cm⁻¹ (59% O and 35% Fe) and 3.09 from that at 301 cm⁻¹ (58% Fe and 39% O). The lowest vibration that adds 0.1 or more is at 109 cm⁻¹ (78% Tb and 20% Fe), and adds 0.13. The polar vibrations' mean frequency, weighted by what each adds and taken over inverse squares, is 230 cm⁻¹.", "Optical vibrations at Γ, without the longitudinal shift, run from 81 to 629 cm⁻¹, and number 57. The lowest one's kinetic energy is 81% Tb and 10% O, and the highest one's 100% O. With the field that a long polar wave brings, the highest frequency in any direction is 677 cm⁻¹, and that vibration's kinetic energy is 81% O and 15% Fe.", "For comparison, the crystal was relaxed again and calculated wholly in PBEsol, with a U of 3.5 eV on Fe. Its volume there is 0.4% smaller. That gives a mean electronic permittivity of 6.45 and a static one of 26.6, with the lowest vibration at 78 cm⁻¹."]}, "run_times": {"this_calculation": ["Our DFT code, r²SCAN single point (20 atoms, 54 k-points, spin-polarised): 19 s on 4 vCPUs (AMD EPYC).", "Our DFT code, r²SCAN single point (20 atoms, 180 k-points, spin-polarised): 33 s on 16 vCPUs (Intel Xeon).", "Our DFT code, r²SCAN relaxation (20 atoms, 54 k-points, spin-polarised, 6 steps): 63 s on 16 vCPUs (Intel Xeon).", "Our DFT code, r²SCAN single point with band energies, 2 runs (20 atoms, 180 k-points, spin-polarised): 34 s (bands at 102 k-points) and 60 s (bands at 20 k-points) on 16 vCPUs (Intel Xeon).", "Our DFT code, r²SCAN finite-difference Γ-point phonons with their ground state (20 atoms, 72 k-points, spin-polarised): 12 min on 16 vCPUs (Intel Xeon).", "Our DFT code, r²SCAN single point with Berry-phase polarisation, 18 runs (20 atoms, 120 k-points, spin-polarised): 65 s to 2.8 min each on 16 vCPUs, summing to 34 min.", "Our DFT code, HSE06 single point (20 atoms, 24 k-points, spin-polarised): 3.9 min on 16 vCPUs (Intel Xeon).", "Our DFT code, HSE06 DFPT permittivity and Born charges with their ground state (20 atoms, 24 k-points, spin-polarised): 8.1 min on 32 vCPUs (Intel Xeon).", "Our DFT code, PBEsol+U single point (20 atoms, 54 k-points, spin-polarised): 15 s on 4 vCPUs (AMD EPYC).", "Our DFT code, PBEsol+U single point (20 atoms, 180 k-points, spin-polarised): 28 s on 16 vCPUs (AMD EPYC).", "Our DFT code, PBEsol+U relaxation (20 atoms, 54 k-points, spin-polarised, 6 steps): 39 s on 16 vCPUs (Intel Xeon).", "Our DFT code, PBEsol+U single point with band energies, 2 runs (20 atoms, 180 k-points, spin-polarised): 32 s (bands at 102 k-points) and 32 s (bands at 5 k-points) on 16 vCPUs.", "Our DFT code, PBEsol+U DFPT Γ-point phonons, permittivity and Born charges with their ground state (20 atoms, 72 k-points, 288-point k-mesh for the field's response in a reduced basis, spin-polarised): 24 min on 16 vCPUs (AMD EPYC).", "Together these used 25 vCPU-hours."]}}